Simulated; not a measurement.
{"material": "monolayer SnO on VS₂", "family": "contacts to monolayer semiconductors", "design": {"channel": "SnO", "contact": "VS2", "face": null}, "system": "monolayer SnO on VS₂", "channel": "SnO", "contact": "VS₂", "contact_structure": "1T", "contact_face": "(0001)", "method": "One unstrained sheet on a slab of the contact, relaxed in r²SCAN+rVV10 by our DFT code, with 0.1 eV of Gaussian smearing, from a structure that the learned potential PET-MAD had chosen and relaxed. The free sheet's HSE06 band edges, with spin–orbit shifts from r²SCAN in VASP, are placed by the electrostatic potential at the sheet's innermost atoms. The values are the cells' weighted mean.", "check_against_measurements": {"summary": "Against published spectra of 18 monolayers on clean conductors (such as those of Bruix et al.), hole barriers were 0.20 eV off (root mean square, and 0.64 at worst), and the change from one channel to another 0.13 eV off, while three monolayer transistors' electron barriers (Xing et al. and Liu et al.) were 0.16 to 0.63 eV under the calculated ones. The change from one contact to another is much less sure: in those spectra it was 0.23 eV off, no better than predicting no change (0.20), and in devices, mostly of thicker flakes that were calculated as one sheet, it was 0.34 eV off against 0.42, a gain that rests on one laboratory's series, with only 5 of 14 large calculated changes measured at half their size or more. One more measured contact gave no result, as its relaxation didn't settle. A later comparison, with one spectrum each of MoSSe, WSSe, PtTe₂, phosphorene, arsenene and PbI₂ (such as that of Sakano et al.), was worse: their hole barriers were 0.38 eV off (0.73 for phosphorene), and a change of channel 0.41 eV, against 0.73 for predicting none. Beyond those, only the dichalcogenides of Mo and W, PtSe₂, InSe and GaSe were compared. The other properties, the metallic compounds and most of the other contacts weren't.", "properties": {"electron barrier": {"bar": "missed, with an error of 0.23 eV in a change of contact in spectra, against 0.20 for predicting no change, though it met the bar in devices and, over all the spectra, for a change of channel", "least_change_taken_as_resolved": "0.45 eV"}, "hole barrier": {"bar": "missed, with an error of 0.23 eV in a change of contact in spectra, against 0.20 for predicting no change, though it met the bar in devices and, over all the spectra, for a change of channel", "least_change_taken_as_resolved": "0.45 eV"}}, "failed": {"a barrier's change between two contacts, against spectra": "an error in a change of 0.23 eV, against a bar of 0.40 and 0.20 for predicting no change, though it beat that against devices"}}, "limits": "This is an ideal, clean and static contact to an undoped sheet, unlike a metal that is evaporated straight onto one. The free sheet's edges are moved rigidly, which leaves out the contact's screening of the gap and the mixing of their states. Barriers read from transistors can be far lower. Only pure Fe, Co and Ni have spin, and no charge density wave is looked for, though a contact's free top layer can relax into one. The sheet can shift one thin slab's work function by up to about 0.3 eV.", "definitions": "The electron barrier is the sheet's conduction edge less the Fermi level, and the hole barrier the Fermi level less its valence edge. The spacing is between the two facing planes of atoms. The work of separation parts the two without letting either relax.", "free_sheet": {"structure": "litharge type", "lattice_A": [3.755, 3.755], "ionisation_energy_eV": 6.131, "electron_affinity_eV": 2.143}, "values": {"electron_barrier_eV": 2.923, "hole_barrier_eV": 1.065, "work_function_of_slab_underside_eV": 5.666, "vacuum_level_change_on_adding_sheet_eV": -0.574, "rigid_work_of_separation_J_per_m2": 0.272, "spacing_between_outer_planes_A": 3.35}, "cells": [{"contact_thickness": "2 layers", "contact_strains": [0.0008, -0.037], "area_A2": 42.3, "weight": 0.287, "values": {"electron_barrier_eV": 2.875, "hole_barrier_eV": 1.113, "work_function_of_slab_underside_eV": 5.608, "vacuum_level_change_on_adding_sheet_eV": -0.57, "rigid_work_of_separation_J_per_m2": 0.293, "spacing_between_outer_planes_A": 3.232}, "largest_force_eV_per_A": 0.028, "structure_from_learned_potential": {"cell_A": [[3.755, 3.755, 0.0], [-7.51, 3.755, 0.0], [0.0, 0.0, 28.909]], "symbols": ["Sn", "Sn", "O", "O", "Sn", "Sn", "O", "O", "Sn", "Sn", "O", "O", "S", "S", "S", "S", "S", "V", "V", "V", "V", "V", "S", "S", "S", "S", "S", "S", "S", "S", "S", "S", "V", "V", "V", "V", "V", "S", "S", "S", "S", "S"], "positions_A": [[-1.021, 6.498, 21.91], [0.857, 8.375, 19.549], [-0.992, 8.404, 20.774], [0.839, 6.479, 20.74], [2.772, 2.782, 21.908], [4.654, 4.663, 19.549], [2.761, 4.65, 20.704], [4.638, 2.774, 20.708], [2.734, 6.497, 21.909], [4.61, 8.376, 19.548], [2.711, 8.36, 20.741], [4.637, 6.531, 20.775], [0.695, 2.934, 16.056], [-0.065, -0.074, 16.061], [-1.546, 5.2, 16.048], [-2.3, 2.199, 16.048], [-4.566, 4.44, 16.055], [-1.026, 3.465, 14.58], [1.95, 4.196, 14.586], [-3.301, 5.695, 14.586], [-4.034, 2.719, 14.58], [1.189, 1.178, 14.584], [-0.534, 1.71, 13.115], [2.468, 2.458, 13.12], [-2.779, 3.97, 13.108], [0.224, 4.721, 13.108], [-5.79, 3.212, 13.115], [0.751, 3.004, 9.944], [0.0, 0.0, 9.944], [-1.502, 5.257, 9.944], [-2.253, 2.253, 9.944], [-4.506, 4.506, 9.944], [-1.001, 3.504, 8.475], [2.003, 4.256, 8.475], [-3.254, 5.758, 8.475], [-4.005, 2.754, 8.475], [1.252, 1.252, 8.475], [-0.501, 1.752, 7.0], [2.503, 2.503, 7.0], [-2.754, 4.005, 7.0], [0.25, 4.756, 7.0], [-5.758, 3.254, 7.0]]}, "structure_after_dft": {"cell_A": [[3.755, 3.755, 0.0], [-7.51, 3.755, 0.0], [0.0, 0.0, 28.909]], "symbols": ["Sn", "Sn", "O", "O", "Sn", "Sn", "O", "O", "Sn", "Sn", "O", "O", "S", "S", "S", "S", "S", "V", "V", "V", "V", "V", "S", "S", "S", "S", "S", "S", "S", "S", "S", "S", "V", "V", "V", "V", "V", "S", "S", "S", "S", "S"], "positions_A": [[-1.078, 6.453, 21.655], [0.806, 8.32, 19.309], [-0.977, 8.412, 20.584], [0.743, 6.385, 20.486], [2.798, 2.811, 21.644], [4.679, 4.689, 19.299], [2.763, 4.659, 20.365], [4.653, 2.78, 20.372], [2.683, 6.438, 21.653], [4.549, 8.323, 19.307], [2.619, 8.265, 20.494], [4.641, 6.538, 20.585], [0.676, 2.916, 16.061], [-0.109, -0.118, 16.1], [-1.526, 5.273, 16.068], [-2.229, 2.223, 16.07], [-4.59, 4.423, 16.065], [-0.969, 3.691, 14.645], [1.928, 4.085, 14.582], [-3.431, 5.679, 14.58], [-3.813, 2.778, 14.645], [1.048, 1.03, 14.54], [-0.563, 1.711, 13.164], [2.416, 2.411, 13.105], [-2.741, 3.998, 13.105], [0.249, 4.765, 13.104], [-5.794, 3.18, 13.161], [0.751, 3.004, 10.127], [0.0, 0.0, 10.127], [-1.502, 5.257, 10.127], [-2.253, 2.253, 10.127], [-4.506, 4.506, 10.127], [-1.001, 3.504, 8.663], [2.003, 4.256, 8.663], [-3.254, 5.758, 8.663], [-4.005, 2.754, 8.663], [1.252, 1.252, 8.663], [-0.501, 1.752, 7.186], [2.503, 2.503, 7.186], [-2.754, 4.005, 7.186], [0.25, 4.756, 7.186], [-5.758, 3.254, 7.186]]}}, {"contact_thickness": "2 layers", "contact_strains": [0.0182, -0.0036], "area_A2": 169.19, "weight": 0.713, "values": {"electron_barrier_eV": 2.943, "hole_barrier_eV": 1.046, "work_function_of_slab_underside_eV": 5.69, "vacuum_level_change_on_adding_sheet_eV": -0.576, "rigid_work_of_separation_J_per_m2": 0.263, "spacing_between_outer_planes_A": 3.398}, "largest_force_eV_per_A": 0.023, "structure_from_learned_potential": {"cell_A": [[3.755, 7.51, 0.0], [-18.774, 7.51, 0.0], [0.0, 0.0, 28.89]], "symbols": ["Sn", "Sn", "O", "O", "Sn", "Sn", "O", "O", "Sn", "Sn", "O", "O", "Sn", "Sn", "O", "O", "Sn", "Sn", "O", "O", "Sn", "Sn", "O", "O", "Sn", "Sn", "O", "O", "Sn", "Sn", "O", "O", "Sn", "Sn", "O", "O", "Sn", "Sn", "O", "O", "Sn", "Sn", "O", "O", "Sn", "Sn", "O", "O", "S", "S", "S", "S", "S", "S", "S", "S", "S", "S", "S", "S", "S", "S", "S", "S", "S", "S", "S", "V", "V", "V", "V", "V", "V", "V", "V", "V", "V", "V", "V", "V", "V", "V", "V", "V", "V", "V", "S", "S", "S", "S", "S", "S", "S", "S", "S", "S", "S", "S", "S", "S", "S", "S", "S", "S", "S", "S", "S", "S", "S", "S", "S", "S", "S", "S", "S", "S", "S", "S", "S", "S", "S", "S", "S", "S", "V", "V", "V", "V", "V", "V", "V", "V", "V", "V", "V", "V", "V", "V", "V", "V", "V", "V", "V", "S", "S", "S", "S", "S", "S", "S", "S", "S", "S", "S", "S", "S", "S", "S", "S", "S", "S", "S"], "positions_A": [[-17.13, 8.532, 21.776], [-15.273, 10.426, 19.406], [-17.159, 10.418, 20.617], [-15.258, 8.56, 20.604], [-17.132, 12.279, 21.811], [-15.285, 14.163, 19.439], [-17.148, 14.162, 20.657], [-15.263, 12.286, 20.628], [-13.354, 8.563, 21.738], [-11.47, 10.443, 19.375], [-13.362, 10.432, 20.555], [-11.468, 8.572, 20.577], [-13.355, 12.294, 21.75], [-11.498, 14.203, 19.383], [-13.383, 14.177, 20.59], [-11.485, 12.323, 20.569], [-9.599, 4.848, 21.797], [-7.679, 6.716, 19.463], [-9.582, 6.709, 20.605], [-7.694, 4.842, 20.668], [-9.605, 8.594, 21.765], [-7.694, 10.467, 19.417], [-9.596, 10.463, 20.579], [-7.706, 8.603, 20.634], [-9.61, 12.339, 21.744], [-7.702, 14.2, 19.39], [-9.606, 14.209, 20.555], [-7.714, 12.346, 20.611], [-5.838, 4.84, 21.869], [-3.945, 6.699, 19.516], [-5.826, 6.721, 20.695], [-3.966, 4.822, 20.703], [-5.845, 8.612, 21.834], [-3.92, 10.46, 19.5], [-5.827, 10.478, 20.638], [-3.951, 8.594, 20.702], [-2.102, 1.013, 21.848], [-0.282, 2.918, 19.476], [-2.119, 2.914, 20.723], [-0.256, 1.02, 20.635], [-2.1, 4.798, 21.883], [-0.262, 6.683, 19.494], [-2.103, 6.693, 20.742], [-0.256, 4.794, 20.677], [-2.087, 8.575, 21.89], [-0.219, 10.443, 19.512], [-2.074, 10.459, 20.728], [-0.229, 8.554, 20.698], [0.77, 6.299, 15.888], [0.378, 3.145, 15.873], [-0.027, -0.01, 15.872], [-1.82, 8.273, 15.914], [-2.209, 5.108, 15.916], [-2.599, 1.946, 15.908], [-4.392, 10.246, 15.872], [-4.792, 7.088, 15.882], [-5.184, 3.929, 15.901], [-7.341, 9.052, 15.892], [-7.74, 5.891, 15.874], [-9.913, 11.042, 15.92], [-10.306, 7.88, 15.919], [-10.702, 4.712, 15.909], [-12.498, 13.016, 15.909], [-12.896, 9.856, 15.916], [-13.284, 6.693, 15.923], [-15.45, 11.846, 15.885], [-15.85, 8.675, 15.898], [-1.081, 6.558, 14.469], [-1.475, 3.405, 14.461], [1.882, 7.769, 14.44], [-3.647, 8.532, 14.45], [-4.048, 5.376, 14.458], [-4.445, 2.215, 14.467], [-6.232, 10.522, 14.443], [-6.624, 7.363, 14.429], [-7.01, 4.189, 14.436], [-9.193, 9.33, 14.466], [-9.59, 6.162, 14.46], [-11.75, 11.302, 14.479], [-12.154, 8.148, 14.48], [-12.554, 4.992, 14.47], [-14.317, 13.287, 14.443], [-14.72, 10.131, 14.453], [-15.112, 6.964, 14.469], [1.492, 4.605, 14.428], [-17.671, 8.94, 14.431], [-0.357, 4.866, 13.01], [-0.747, 1.709, 13.002], [2.619, 6.056, 12.996], [-2.918, 6.831, 13.017], [-3.316, 3.672, 13.022], [0.038, 8.024, 13.018], [-5.491, 8.813, 13.0], [-5.881, 5.646, 13.001], [-2.521, 9.991, 13.009], [-8.468, 7.63, 13.012], [-8.858, 4.468, 13.004], [-11.029, 9.602, 13.032], [-11.428, 6.446, 13.03], [-8.072, 10.793, 13.021], [-13.582, 11.579, 13.016], [-13.982, 8.414, 13.025], [-10.63, 12.762, 13.03], [-16.546, 10.4, 12.996], [-16.94, 7.233, 13.004], [0.79, 6.324, 9.889], [0.395, 3.162, 9.889], [0.0, 0.0, 9.889], [-1.779, 8.3, 9.889], [-2.174, 5.138, 9.889], [-2.569, 1.976, 9.889], [-4.348, 10.276, 9.889], [-4.743, 7.114, 9.889], [-5.138, 3.952, 9.889], [-7.312, 9.091, 9.889], [-7.707, 5.929, 9.889], [-9.881, 11.067, 9.889], [-10.276, 7.905, 9.889], [-10.672, 4.743, 9.889], [-12.45, 13.043, 9.889], [-12.846, 9.881, 9.889], [-13.241, 6.719, 9.889], [-15.415, 11.858, 9.889], [-15.81, 8.696, 9.889], [-1.054, 6.588, 8.447], [-1.449, 3.426, 8.447], [1.91, 7.773, 8.447], [-3.623, 8.564, 8.447], [-4.018, 5.402, 8.447], [-4.414, 2.24, 8.447], [-6.192, 10.54, 8.447], [-6.588, 7.378, 8.447], [-6.983, 4.216, 8.447], [-9.157, 9.354, 8.447], [-9.552, 6.192, 8.447], [-11.726, 11.33, 8.447], [-12.121, 8.168, 8.447], [-12.516, 5.006, 8.447], [-14.295, 13.307, 8.447], [-14.69, 10.145, 8.447], [-15.085, 6.983, 8.447], [1.515, 4.611, 8.447], [-17.654, 8.959, 8.447], [-0.329, 4.875, 7.0], [-0.725, 1.713, 7.0], [2.635, 6.06, 7.0], [-2.898, 6.851, 7.0], [-3.294, 3.689, 7.0], [0.066, 8.037, 7.0], [-5.468, 8.827, 7.0], [-5.863, 5.665, 7.0], [-2.503, 10.013, 7.0], [-8.432, 7.642, 7.0], [-8.827, 4.48, 7.0], [-11.001, 9.618, 7.0], [-11.396, 6.456, 7.0], [-8.037, 10.804, 7.0], [-13.57, 11.594, 7.0], [-13.966, 8.432, 7.0], [-10.606, 12.78, 7.0], [-16.535, 10.408, 7.0], [-16.93, 7.246, 7.0]]}, "structure_after_dft": {"cell_A": [[3.755, 7.51, 0.0], [-18.774, 7.51, 0.0], [0.0, 0.0, 28.89]], "symbols": ["Sn", "Sn", "O", "O", "Sn", "Sn", "O", "O", "Sn", "Sn", "O", "O", "Sn", "Sn", "O", "O", "Sn", "Sn", "O", "O", "Sn", "Sn", "O", "O", "Sn", "Sn", "O", "O", "Sn", "Sn", "O", "O", "Sn", "Sn", "O", "O", "Sn", "Sn", "O", "O", "Sn", "Sn", "O", "O", "Sn", "Sn", "O", "O", "S", "S", "S", "S", "S", "S", "S", "S", "S", "S", "S", "S", "S", "S", "S", "S", "S", "S", "S", "V", "V", "V", "V", "V", "V", "V", "V", "V", "V", "V", "V", "V", "V", "V", "V", "V", "V", "V", "S", "S", "S", "S", "S", "S", "S", "S", "S", "S", "S", "S", "S", "S", "S", "S", "S", "S", "S", "S", "S", "S", "S", "S", "S", "S", "S", "S", "S", "S", "S", "S", "S", "S", "S", "S", "S", "S", "V", "V", "V", "V", "V", "V", "V", "V", "V", "V", "V", "V", "V", "V", "V", "V", "V", "V", "V", "S", "S", "S", "S", "S", "S", "S", "S", "S", "S", "S", "S", "S", "S", "S", "S", "S", "S", "S"], "positions_A": [[-17.136, 8.545, 21.609], [-15.25, 10.4, 19.234], [-17.163, 10.409, 20.395], [-15.252, 8.569, 20.462], [-17.095, 12.219, 21.662], [-15.281, 14.144, 19.304], [-17.104, 14.091, 20.531], [-15.207, 12.225, 20.452], [-13.306, 8.532, 21.524], [-11.442, 10.417, 19.154], [-13.294, 10.377, 20.34], [-11.408, 8.514, 20.333], [-13.308, 12.26, 21.545], [-11.527, 14.243, 19.19], [-13.394, 14.194, 20.442], [-11.5, 12.338, 20.283], [-9.553, 4.832, 21.601], [-7.63, 6.702, 19.281], [-9.515, 6.661, 20.399], [-7.616, 4.81, 20.473], [-9.583, 8.58, 21.548], [-7.69, 10.494, 19.237], [-9.611, 10.478, 20.388], [-7.705, 8.628, 20.402], [-9.64, 12.359, 21.523], [-7.666, 14.159, 19.194], [-9.606, 14.211, 20.293], [-7.707, 12.346, 20.466], [-5.813, 4.852, 21.713], [-3.925, 6.715, 19.374], [-5.819, 6.755, 20.535], [-3.975, 4.837, 20.515], [-5.85, 8.646, 21.646], [-3.842, 10.434, 19.349], [-5.795, 10.49, 20.395], [-3.926, 8.6, 20.572], [-2.089, 0.976, 21.719], [-0.324, 2.924, 19.35], [-2.147, 2.91, 20.631], [-0.283, 1.025, 20.463], [-2.128, 4.798, 21.76], [-0.246, 6.63, 19.388], [-2.1, 6.68, 20.589], [-0.265, 4.767, 20.589], [-2.06, 8.544, 21.766], [-0.206, 10.411, 19.396], [-2.014, 10.418, 20.628], [-0.188, 8.486, 20.556], [0.774, 6.385, 15.88], [0.424, 3.125, 15.857], [-0.044, -0.035, 15.834], [-1.798, 8.251, 15.918], [-2.202, 5.073, 15.939], [-2.655, 2.015, 15.919], [-4.437, 10.192, 15.87], [-4.876, 7.137, 15.882], [-5.227, 4.015, 15.93], [-7.398, 9.11, 15.9], [-7.728, 5.88, 15.801], [-9.906, 11.052, 15.856], [-10.298, 7.831, 15.912], [-10.763, 4.722, 15.881], [-12.442, 12.996, 15.887], [-12.918, 9.862, 15.9], [-13.325, 6.781, 15.969], [-15.5, 11.933, 15.896], [-15.844, 8.747, 15.88], [-1.109, 6.317, 14.532], [-1.279, 3.298, 14.535], [1.679, 7.964, 14.371], [-3.478, 8.368, 14.53], [-4.284, 5.528, 14.383], [-4.443, 2.507, 14.423], [-6.457, 10.599, 14.36], [-6.688, 7.626, 14.361], [-7.1, 3.954, 14.494], [-9.26, 9.212, 14.46], [-9.469, 5.961, 14.468], [-11.681, 11.046, 14.493], [-12.116, 8.151, 14.487], [-12.664, 5.273, 14.433], [-14.111, 13.224, 14.503], [-14.892, 10.36, 14.389], [-15.041, 7.158, 14.414], [1.531, 4.862, 14.353], [-17.649, 8.69, 14.457], [-0.37, 4.818, 12.992], [-0.71, 1.704, 12.996], [2.596, 6.14, 12.973], [-2.883, 6.791, 13.016], [-3.348, 3.742, 13.025], [-0.026, 8.082, 13.036], [-5.512, 8.855, 12.996], [-5.949, 5.686, 13.003], [-2.543, 9.93, 13.015], [-8.506, 7.592, 12.983], [-8.847, 4.396, 12.959], [-11.023, 9.55, 12.958], [-11.426, 6.472, 13.019], [-8.159, 10.84, 13.004], [-13.551, 11.584, 13.005], [-13.994, 8.497, 13.003], [-10.666, 12.791, 13.066], [-16.596, 10.45, 13.015], [-16.913, 7.187, 12.956], [0.79, 6.324, 10.04], [0.395, 3.162, 10.04], [0.0, 0.0, 10.04], [-1.779, 8.3, 10.04], [-2.174, 5.138, 10.04], [-2.569, 1.976, 10.04], [-4.348, 10.276, 10.04], [-4.743, 7.114, 10.04], [-5.138, 3.952, 10.04], [-7.312, 9.091, 10.04], [-7.707, 5.929, 10.04], [-9.881, 11.067, 10.04], [-10.276, 7.905, 10.04], [-10.672, 4.743, 10.04], [-12.45, 13.043, 10.04], [-12.846, 9.881, 10.04], [-13.241, 6.719, 10.04], [-15.415, 11.858, 10.04], [-15.81, 8.696, 10.04], [-1.054, 6.588, 8.604], [-1.449, 3.426, 8.604], [1.91, 7.773, 8.604], [-3.623, 8.564, 8.604], [-4.018, 5.402, 8.604], [-4.414, 2.24, 8.604], [-6.192, 10.54, 8.604], [-6.588, 7.378, 8.604], [-6.983, 4.216, 8.604], [-9.157, 9.354, 8.604], [-9.552, 6.192, 8.604], [-11.726, 11.33, 8.604], [-12.121, 8.168, 8.604], [-12.516, 5.006, 8.604], [-14.295, 13.307, 8.604], [-14.69, 10.145, 8.604], [-15.085, 6.983, 8.604], [1.515, 4.611, 8.604], [-17.654, 8.959, 8.604], [-0.329, 4.875, 7.157], [-0.725, 1.713, 7.157], [2.635, 6.06, 7.157], [-2.898, 6.851, 7.157], [-3.294, 3.689, 7.157], [0.066, 8.037, 7.157], [-5.468, 8.827, 7.157], [-5.863, 5.665, 7.157], [-2.503, 10.013, 7.157], [-8.432, 7.642, 7.157], [-8.827, 4.48, 7.157], [-11.001, 9.618, 7.157], [-11.396, 6.456, 7.157], [-8.037, 10.804, 7.157], [-13.57, 11.594, 7.157], [-13.966, 8.432, 7.157], [-10.606, 12.78, 7.157], [-16.535, 10.408, 7.157], [-16.93, 7.246, 7.157]]}}], "notes_on_the_results": {"notes": ["in the first cell, the contact's top layer has distorted, by up to 0.26 Å, as in a charge density wave that fits this cell or by the sheet's pull, while the slab's bottom was held flat, so the barriers and the step in the vacuum level include any change that this makes in the contact", "in the second cell, the contact's top layer has distorted, by up to 0.30 Å, as in a charge density wave that fits this cell or by the sheet's pull, while the slab's bottom was held flat, so the barriers and the step in the vacuum level include any change that this makes in the contact"]}, "run_times": ["starting structure from the learned potential PET-MAD, 2 runs (42 to 162 atoms): 38 to 75 s each on 16 vCPUs (AMD EPYC).", "r²SCAN+rVV10 relaxation in our DFT code (42 atoms): 604 s on 16 vCPUs (Intel Xeon).", "r²SCAN+rVV10 single point in our DFT code (42 atoms): 67 s on 16 vCPUs (AMD EPYC).", "r²SCAN+rVV10 single points on the whole and its two parts in our DFT code (42 atoms): 59 s on 16 vCPUs (AMD EPYC).", "r²SCAN+rVV10 relaxation in our DFT code, 2 runs (162 atoms): 387 to 2,217 s each on 60 vCPUs (AMD EPYC).", "r²SCAN+rVV10 single point in our DFT code (162 atoms): 166 s on 60 vCPUs (AMD EPYC).", "r²SCAN+rVV10 single points on the whole and its two parts in our DFT code (162 atoms): 393 s on 60 vCPUs (Intel Xeon)."]}